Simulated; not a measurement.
{"material": "In₀.₁₈₇₅Ga₀.₈₁₂₅N/In₀.₀₆₂₅Al₀.₉₃₇₅N on GaN(0001)", "family": "junctions of wurtzite nitrides and oxides", "design": {"substrate": "GaN", "face": "0001", "first": "In0.1875Ga0.8125N", "second": "In0.0625Al0.9375N"}, "junction": "In₀.₁₈₇₅Ga₀.₈₁₂₅N/In₀.₀₆₂₅Al₀.₉₃₇₅N on GaN(0001)", "substrate": "GaN", "face": "0001", "method": "VASP 6.6.1, with our DFT code for larger cells. Each layer is strained to the substrate's lattice and relaxed in r²SCAN+rVV10. Its band edges are HSE06's, plus the shift that spin–orbit coupling gives the valence edge in r²SCAN. In the first layer, the runs without and with the coupling were repeated with a tighter solver, and the shift is from those. A superlattice of the two, relaxed in r²SCAN, lines them up. An alloy's conduction edge is the centre of its lowest unfolded valley. For the first layer, our DFT code then relaxed the small cell and several random ones of 256 atoms in r²SCAN+rVV10, under the same strain, and calculated their levels in HSE06. The random cells' mean edges take the place of the small cell's. They are lined up with that cell by the mean potential at their atoms. The two programs' energies are matched at the small cell's highest filled and lowest empty levels, and our DFT code's unfolded weights are scaled to match VASP's in the small cell. The superlattice, the spin–orbit shift and the structures that are shown are the small cell's.", "check_against_measurements": {"summary": "Against ten measured wurtzite junctions, all with GaN or ZnO as one side, changes in the barrier for holes were worse than predicting none. That comes from ScAlN on GaN, which missed a second-hand value (Jin et al., 2020, as quoted by Lonergan et al., 2026) by 0.79 eV. Our DFT code gives the same barrier within 0.01, and the cause is unchecked. Scandium was left out of these rules after that was seen. The other nine missed by 0.07 on average, where their measured barriers average only 0.11 and none is over 0.25, so they miss the bar too. Of four barriers for electrons, two came out at about half the measured value, and one at over twice it. Larger barriers are unchecked, and the gaps weren't scored.", "properties": {"barrier for electrons": {"bar": "missed, with only four measured junctions against the six needed, which were 0.18 eV off on barriers that average 0.33", "least_change_taken_as_resolved": "0.35 eV"}, "barrier for holes": {"bar": "missed, with an error in a change of 0.25 eV, or 0.09 without one junction with scandium, where predicting no change has 0.17 and the bar is half of that", "least_change_taken_as_resolved": "0.35 eV"}}, "failed": {"barrier for holes, counting one junction with scandium, which was then left out of the family": "an error in a change of 0.25 eV, against a bar of 0.09 and 0.17 for predicting no change"}}, "limits": "The atoms are at rest and the interfaces abrupt. Each layer is taken as coherent and uniform, whether or not it could be grown so. This method's gaps are mostly too small, by up to about 0.3 eV in cubic III–V compounds, 0.5 in cubic II–VI ones and 0.9 in ZnO, so it can close a narrow gap that is really open. On this polar face the layers' polarisation gives them fields. The barriers are the steps at the interfaces, without those. In the first layer, the small cell lines indium up in a chain, which tends to lift and split its top valence levels. That is why the edges are from larger cells. The splitting and the structures that are shown, the superlattice's too, have the chain, and aren't the random alloy's. The random cells' standard errors are only from the scatter between them, and their edges aren't known to have converged with their size. The alloy of the second layer has only its small cell. An alloy's small cell can split its top valence bands without any strain, which lifts its valence edge. The small cell also mixes the valleys, so the conduction edge can lie 0.3 eV or more above the cell's lowest level, and is then uncertain by about 0.1. The line-up is the mean over two cuts of the alloy's cell, of which the first is shown. The check against measurements was made without the larger cells or the tighter solver, so it doesn't test those steps.", "definition": "A barrier is the step in energy that a carrier meets in passing from the first layer into the second, as the mean of the superlattice's two interfaces. For electrons it is the second layer's conduction edge less the first's, and for holes the first layer's valence edge less the second's.", "barriers_eV": {"HSE06": {"electrons": 1.52, "holes": 0.682}, "HSE06 with spin–orbit coupling": {"electrons": 1.52, "holes": 0.68}}, "alignment_as_calculated": "of type I, with both carriers in the first layer", "fields_along_0001_in_the_superlattices_layers_MV_per_cm": [-6.0, 7.9], "first_layer": {"material": "In0.1875Ga0.8125N", "cell": "one special quasirandom structure of 32 atoms, and 6 random cells of 256 for its edges", "unstrained_a_by_Vegards_law_A": 3.25, "mean_strain_in_plane_percent": -2.09, "strain_along_growth_axis_percent": 1.33, "mean_tensile_stress_in_plane_GPa": -8.6, "mean_bond_lengths_A": {"Ga–N": 1.942, "In–N": 2.092}, "band_gap_eV": {"HSE06": 2.516, "HSE06 with spin–orbit coupling": 2.517}, "standard_errors_of_the_random_cells_mean_eV": {"valence_edge": 0.007, "conduction_edge": 0.005, "gap": 0.012}, "small_cells_HSE06_valleys_above_its_own_conduction_edge_eV": {"Γ": [0.0], "U": [2.42, 2.39, 2.42], "K": [3.28], "M": [3.66, 3.71, 3.66]}, "small_cells_r2SCAN_splitting_of_top_two_valence_bands_by_strain_and_its_low_symmetry_eV": 0.085, "small_cells_own_highest_level_above_the_valence_edge_eV": 0.098, "structure_before_relaxing": {"cell_A": [[6.364, 0.0, 0.0], [-3.182, 5.511, 0.0], [0.0, 0.0, 10.697]], "symbols": ["In", "N", "Ga", "N", "Ga", "N", "Ga", "N", "Ga", "N", "Ga", "N", "Ga", "N", "Ga", "N", "In", "N", "Ga", "N", "Ga", "N", "Ga", "N", "Ga", "N", "In", "N", "Ga", "N", "Ga", "N"], "positions_A": [[0.0, 1.837, 1.337], [0.0, 1.837, 3.343], [1.591, 0.919, 4.011], [1.591, 0.919, 0.669], [0.0, 1.837, 6.686], [0.0, 1.837, 8.691], [1.591, 0.919, 9.36], [1.591, 0.919, 6.017], [-1.591, 4.593, 1.337], [-1.591, 4.593, 3.343], [0.0, 3.674, 4.011], [0.0, 3.674, 0.669], [-1.591, 4.593, 6.686], [-1.591, 4.593, 8.691], [0.0, 3.674, 9.36], [0.0, 3.674, 6.017], [3.182, 1.837, 1.337], [3.182, 1.837, 3.343], [4.773, 0.919, 4.011], [4.773, 0.919, 0.669], [3.182, 1.837, 6.686], [3.182, 1.837, 8.691], [4.773, 0.919, 9.36], [4.773, 0.919, 6.017], [1.591, 4.593, 1.337], [1.591, 4.593, 3.343], [3.182, 3.674, 4.011], [3.182, 3.674, 0.669], [1.591, 4.593, 6.686], [1.591, 4.593, 8.691], [3.182, 3.674, 9.36], [3.182, 3.674, 6.017]]}, "structure_after_relaxing": {"cell_A": [[6.364, 0.0, 0.0], [-3.182, 5.511, 0.0], [0.0, 0.0, 10.703]], "symbols": ["In", "N", "Ga", "N", "Ga", "N", "Ga", "N", "Ga", "N", "Ga", "N", "Ga", "N", "Ga", "N", "In", "N", "Ga", "N", "Ga", "N", "Ga", "N", "Ga", "N", "In", "N", "Ga", "N", "Ga", "N"], "positions_A": [[0.0, 1.831, 1.398], [0.0, 1.836, 3.53], [1.601, 0.894, 4.103], [1.576, 0.82, 0.508], [0.0, 1.843, 6.684], [0.0, 1.848, 8.648], [1.583, 0.909, 9.303], [1.594, 0.901, 6.061], [-1.578, 4.608, 1.277], [-1.497, 4.659, 3.253], [-0.0, 3.713, 4.037], [0.0, 3.76, 0.583], [-1.575, 4.587, 6.746], [-1.583, 4.582, 8.679], [-0.0, 3.677, 9.344], [-0.0, 3.688, 6.012], [3.182, 1.819, 1.348], [3.182, 1.734, 3.46], [4.763, 0.894, 4.103], [4.788, 0.82, 0.508], [3.182, 1.821, 6.741], [3.182, 1.839, 8.692], [4.781, 0.909, 9.303], [4.77, 0.901, 6.061], [1.578, 4.608, 1.277], [1.497, 4.659, 3.253], [3.182, 3.716, 4.077], [3.182, 3.776, 0.601], [1.575, 4.587, 6.746], [1.583, 4.582, 8.679], [3.182, 3.687, 9.339], [3.182, 3.674, 6.189]]}}, "second_layer": {"material": "In0.0625Al0.9375N", "cell": "one special quasirandom structure of 32 atoms", "unstrained_a_by_Vegards_law_A": 3.129, "mean_strain_in_plane_percent": 1.69, "strain_along_growth_axis_percent": -0.89, "mean_tensile_stress_in_plane_GPa": 7.5, "mean_bond_lengths_A": {"Al–N": 1.911, "In–N": 2.098}, "band_gap_eV": {"HSE06": 4.718, "HSE06 with spin–orbit coupling": 4.718}, "HSE06_valleys_above_conduction_edge_eV": {"Γ": [0.0], "U": [1.27, 1.27, 1.27], "K": [1.58], "M": [1.94, 1.94, 1.94]}, "r2SCAN_splitting_of_top_two_valence_bands_by_strain_and_the_cells_low_symmetry_eV": 0.14, "structure_before_relaxing": {"cell_A": [[6.364, 0.0, 0.0], [-3.182, 5.511, 0.0], [0.0, 0.0, 9.933]], "symbols": ["In", "N", "Al", "N", "Al", "N", "Al", "N", "Al", "N", "Al", "N", "Al", "N", "Al", "N", "Al", "N", "Al", "N", "Al", "N", "Al", "N", "Al", "N", "Al", "N", "Al", "N", "Al", "N"], "positions_A": [[0.0, 1.837, 1.242], [0.0, 1.837, 3.104], [1.591, 0.919, 3.725], [1.591, 0.919, 0.621], [0.0, 1.837, 6.208], [0.0, 1.837, 8.071], [1.591, 0.919, 8.692], [1.591, 0.919, 5.588], [-1.591, 4.593, 1.242], [-1.591, 4.593, 3.104], [0.0, 3.674, 3.725], [0.0, 3.674, 0.621], [-1.591, 4.593, 6.208], [-1.591, 4.593, 8.071], [0.0, 3.674, 8.692], [0.0, 3.674, 5.588], [3.182, 1.837, 1.242], [3.182, 1.837, 3.104], [4.773, 0.919, 3.725], [4.773, 0.919, 0.621], [3.182, 1.837, 6.208], [3.182, 1.837, 8.071], [4.773, 0.919, 8.692], [4.773, 0.919, 5.588], [1.591, 4.593, 1.242], [1.591, 4.593, 3.104], [3.182, 3.674, 3.725], [3.182, 3.674, 0.621], [1.591, 4.593, 6.208], [1.591, 4.593, 8.071], [3.182, 3.674, 8.692], [3.182, 3.674, 5.588]]}, "structure_after_relaxing": {"cell_A": [[6.364, 0.0, 0.0], [-3.182, 5.511, 0.0], [0.0, 0.0, 9.945]], "symbols": ["In", "N", "Al", "N", "Al", "N", "Al", "N", "Al", "N", "Al", "N", "Al", "N", "Al", "N", "Al", "N", "Al", "N", "Al", "N", "Al", "N", "Al", "N", "Al", "N", "Al", "N", "Al", "N"], "positions_A": [[-0.0, 1.837, 1.216], [-0.0, 1.837, 3.35], [1.608, 0.909, 3.757], [1.719, 0.845, 0.572], [-0.0, 1.837, 6.182], [-0.0, 1.837, 8.109], [1.61, 0.907, 8.631], [1.604, 0.911, 5.653], [-1.579, 4.6, 1.208], [-1.586, 4.596, 3.134], [-0.0, 3.694, 3.757], [0.0, 3.822, 0.572], [-1.6, 4.588, 6.194], [-1.604, 4.585, 8.084], [0.0, 3.697, 8.631], [-0.0, 3.689, 5.653], [3.182, 1.823, 1.208], [3.182, 1.831, 3.134], [4.756, 0.909, 3.757], [4.645, 0.845, 0.572], [3.182, 1.847, 6.194], [3.182, 1.853, 8.084], [4.754, 0.907, 8.631], [4.76, 0.911, 5.653], [1.579, 4.6, 1.208], [1.586, 4.596, 3.134], [3.182, 3.674, 3.692], [3.182, 3.674, 0.655], [1.6, 4.588, 6.194], [1.604, 4.585, 8.084], [3.182, 3.674, 8.674], [3.182, 3.674, 5.6]]}}, "superlattice_before_relaxing": {"cell_A": [[6.364, 0.0, 0.0], [-3.182, 5.511, 0.0], [0.0, 0.0, 30.972]], "symbols": ["In", "N", "Ga", "N", "Ga", "N", "Ga", "N", "Ga", "N", "Ga", "N", "Ga", "N", "Ga", "N", "In", "N", "Ga", "N", "Ga", "N", "Ga", "N", "Ga", "N", "In", "N", "Ga", "N", "Ga", "N", "In", "N", "Ga", "N", "Ga", "N", "Ga", "N", "In", "N", "Ga", "N", "Ga", "N", "In", "N", "In", "N", "Al", "N", "Al", "N", "Al", "N", "Al", "N", "Al", "N", "Al", "N", "Al", "N", "Al", "N", "Al", "N", "Al", "N", "Al", "N", "Al", "N", "Al", "N", "Al", "N", "Al", "N", "In", "N", "Al", "N", "Al", "N", "Al", "N", "Al", "N", "Al", "N", "Al", "N", "Al", "N"], "positions_A": [[0.0, 1.831, 1.398], [0.0, 1.836, 3.53], [1.601, 0.894, 4.103], [1.576, 0.82, 0.508], [0.0, 1.843, 6.684], [0.0, 1.848, 8.648], [1.583, 0.909, 9.303], [1.594, 0.901, 6.061], [-1.578, 4.608, 1.277], [-1.497, 4.659, 3.253], [-0.0, 3.713, 4.037], [0.0, 3.76, 0.583], [-1.575, 4.587, 6.746], [-1.583, 4.582, 8.679], [-0.0, 3.677, 9.344], [0.0, 3.688, 6.012], [3.182, 1.819, 1.348], [3.182, 1.734, 3.46], [4.763, 0.894, 4.103], [4.788, 0.82, 0.508], [3.182, 1.821, 6.741], [3.182, 1.839, 8.692], [4.781, 0.909, 9.303], [4.77, 0.901, 6.061], [1.578, 4.608, 1.277], [1.497, 4.659, 3.253], [3.182, 3.716, 4.077], [3.182, 3.776, 0.601], [1.575, 4.587, 6.746], [1.583, 4.582, 8.679], [3.182, 3.687, 9.339], [3.182, 3.674, 6.189], [0.0, 1.831, 12.101], [0.0, 1.836, 14.233], [1.601, 0.894, 14.806], [1.576, 0.82, 11.211], [-1.578, 4.608, 11.979], [-1.497, 4.659, 13.956], [-0.0, 3.713, 14.74], [0.0, 3.76, 11.286], [3.182, 1.819, 12.05], [3.182, 1.734, 14.162], [4.763, 0.894, 14.806], [4.788, 0.82, 11.211], [1.578, 4.608, 11.979], [1.497, 4.659, 13.956], [3.182, 3.716, 14.78], [3.182, 3.776, 11.304], [-0.0, 1.837, 17.27], [-0.0, 1.837, 19.403], [1.608, 0.909, 19.811], [1.719, 0.845, 16.626], [-0.0, 1.837, 22.236], [-0.0, 1.837, 24.163], [1.61, 0.907, 24.685], [1.604, 0.911, 21.707], [-1.579, 4.6, 17.262], [-1.586, 4.596, 19.188], [-0.0, 3.694, 19.811], [-0.0, 3.822, 16.626], [-1.6, 4.588, 22.248], [-1.604, 4.585, 24.138], [-0.0, 3.697, 24.685], [-0.0, 3.689, 21.707], [3.182, 1.823, 17.262], [3.182, 1.831, 19.188], [4.756, 0.909, 19.811], [4.645, 0.845, 16.626], [3.182, 1.847, 22.248], [3.182, 1.853, 24.138], [4.754, 0.907, 24.685], [4.76, 0.911, 21.707], [1.579, 4.6, 17.262], [1.586, 4.596, 19.188], [3.182, 3.674, 19.746], [3.182, 3.674, 16.709], [1.6, 4.588, 22.248], [1.604, 4.585, 24.138], [3.182, 3.674, 24.728], [3.182, 3.674, 21.654], [-0.0, 1.837, 27.215], [-0.0, 1.837, 29.349], [1.608, 0.909, 29.756], [1.719, 0.845, 26.571], [-1.579, 4.6, 27.207], [-1.586, 4.596, 29.133], [-0.0, 3.694, 29.756], [-0.0, 3.822, 26.571], [3.182, 1.823, 27.207], [3.182, 1.831, 29.133], [4.756, 0.909, 29.756], [4.645, 0.845, 26.571], [1.579, 4.6, 27.207], [1.586, 4.596, 29.133], [3.182, 3.674, 29.691], [3.182, 3.674, 26.654]]}, "superlattice_after_relaxing": {"cell_A": [[6.364, 0.0, 0.0], [-3.182, 5.511, 0.0], [0.0, 0.0, 30.972]], "symbols": ["In", "N", "Ga", "N", "Ga", "N", "Ga", "N", "Ga", "N", "Ga", "N", "Ga", "N", "Ga", "N", "In", "N", "Ga", "N", "Ga", "N", "Ga", "N", "Ga", "N", "In", "N", "Ga", "N", "Ga", "N", "In", "N", "Ga", "N", "Ga", "N", "Ga", "N", "In", "N", "Ga", "N", "Ga", "N", "In", "N", "In", "N", "Al", "N", "Al", "N", "Al", "N", "Al", "N", "Al", "N", "Al", "N", "Al", "N", "Al", "N", "Al", "N", "Al", "N", "Al", "N", "Al", "N", "Al", "N", "Al", "N", "Al", "N", "In", "N", "Al", "N", "Al", "N", "Al", "N", "Al", "N", "Al", "N", "Al", "N", "Al", "N"], "positions_A": [[0.0, 1.829, 1.386], [0.0, 1.831, 3.538], [1.596, 0.891, 4.108], [1.6, 0.805, 0.575], [0.0, 1.841, 6.674], [-0.0, 1.849, 8.64], [1.58, 0.91, 9.273], [1.593, 0.9, 6.071], [-1.579, 4.602, 1.331], [-1.498, 4.651, 3.3], [-0.0, 3.701, 4.046], [-0.0, 3.779, 0.636], [-1.573, 4.587, 6.735], [-1.58, 4.585, 8.671], [0.0, 3.676, 9.314], [0.0, 3.683, 6.025], [3.182, 1.836, 1.392], [3.182, 1.732, 3.502], [4.768, 0.892, 4.108], [4.764, 0.805, 0.575], [3.182, 1.817, 6.73], [3.182, 1.837, 8.688], [4.784, 0.91, 9.273], [4.771, 0.9, 6.071], [1.579, 4.602, 1.331], [1.498, 4.652, 3.3], [3.182, 3.713, 4.097], [3.182, 3.784, 0.627], [1.573, 4.587, 6.735], [1.58, 4.585, 8.671], [3.182, 3.689, 9.297], [3.182, 3.673, 6.21], [-0.0, 1.836, 12.076], [0.0, 1.841, 14.227], [1.625, 0.885, 14.719], [1.569, 0.826, 11.186], [-1.582, 4.609, 11.921], [-1.507, 4.656, 13.892], [-0.0, 3.742, 14.662], [-0.0, 3.76, 11.261], [3.182, 1.832, 11.978], [3.182, 1.759, 14.089], [4.739, 0.885, 14.719], [4.795, 0.826, 11.186], [1.582, 4.609, 11.921], [1.507, 4.656, 13.892], [3.182, 3.726, 14.739], [3.182, 3.786, 11.26], [0.0, 1.847, 17.274], [-0.0, 1.835, 19.401], [1.604, 0.907, 19.846], [1.721, 0.827, 16.667], [-0.0, 1.833, 22.27], [-0.0, 1.835, 24.166], [1.613, 0.907, 24.693], [1.6, 0.911, 21.718], [-1.566, 4.601, 17.341], [-1.574, 4.593, 19.231], [-0.0, 3.683, 19.857], [-0.0, 3.842, 16.629], [-1.601, 4.586, 22.263], [-1.606, 4.586, 24.13], [-0.0, 3.698, 24.684], [-0.0, 3.681, 21.726], [3.182, 1.803, 17.326], [3.182, 1.816, 19.223], [4.76, 0.907, 19.846], [4.643, 0.827, 16.666], [3.182, 1.845, 22.262], [3.182, 1.851, 24.13], [4.751, 0.907, 24.693], [4.764, 0.911, 21.718], [1.566, 4.601, 17.341], [1.574, 4.593, 19.231], [3.182, 3.668, 19.769], [3.182, 3.676, 16.887], [1.601, 4.586, 22.263], [1.606, 4.586, 24.13], [3.182, 3.673, 24.729], [3.182, 3.671, 21.657], [0.0, 1.846, 27.202], [0.0, 1.85, 29.311], [1.605, 0.897, 29.705], [1.721, 0.847, 26.558], [-1.58, 4.597, 27.189], [-1.589, 4.588, 29.085], [-0.0, 3.71, 29.729], [-0.0, 3.828, 26.543], [3.182, 1.831, 27.203], [3.182, 1.846, 29.111], [4.759, 0.897, 29.705], [4.643, 0.847, 26.558], [1.58, 4.597, 27.189], [1.589, 4.588, 29.085], [3.182, 3.694, 29.686], [3.182, 3.675, 26.625]]}, "run_times": ["r²SCAN+rVV10 relaxation of the 32-atom cell in our DFT code (32 atoms): 26 s on 16 vCPUs (AMD EPYC).", "HSE06 levels of the 32-atom cell in our DFT code (32 atoms): 38 s on 16 vCPUs (AMD EPYC).", "r²SCAN+rVV10 relaxation of a random cell of 256 atoms in our DFT code, 6 runs (256 atoms): 182 to 248 s each on 32 vCPUs (AMD EPYC, Intel Xeon).", "HSE06 levels of a random cell of 256 atoms in our DFT code, 6 runs (256 atoms): 16 to 20 s each on one H200."]}